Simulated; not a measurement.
{"property": "adsorption energy", "adsorbate": "H2S", "adsorbate_name": "hydrogen sulfide", "adsorbate_formula": "H2S", "surface": "dried amorphous SiO₂, with strained, exposed Si and 1.4 free OH per nm²", "series": ["Adsorption of the hydrides of Si, P, S and Cl on dried amorphous SiO₂, with strained, exposed Si and 1.4 free OH per nm², changing the element", "Adsorption of H2S and the thiols, RSH, on dried amorphous SiO₂, with strained, exposed Si and 1.4 free OH per nm², changing the group R", "Adsorption of H2S on amorphous SiO₂, changing how the surface is ended"], "definition": "The energy of the slab with one adsorbate, less those of the relaxed clean slab and the free adsorbate, so that a negative one means binding. It has no zero-point, thermal or spin–orbit term.", "method": "Plane-wave PAW DFT, with a dipole correction and Gaussian smearing of 0.01 eV, extrapolated to none. r²SCAN+rVV10 relaxed the slabs at a cutoff of 570 eV with the Γ point. rev-vdW-DF2, RPBE-D3, HSE06-D3 and ωB97M-V are self-consistent single points on those structures, at 510 eV (570 for ωB97M-V). D3 is the dftd3 library's, with zero damping for RPBE and Becke–Johnson damping for HSE06. The free adsorbate is in a box, at Γ. The DFT code's cutoffs are the middle of a smooth edge, and its single points have its search for lower electronic states. The slab's runs have no spin, and that with the adsorbate was tested for a magnetic state.", "slab": "The slab was cut from a glass that the learned potential PET-MAD-S 1.6 quenched from the melt, and that r²SCAN+rVV10 relaxed to zero stress. Its lower part is held, and the cut bonds there are capped with H or OH. That potential chose which silanols to condense, and annealed the top, and r²SCAN+rVV10 then chose among several forms. Its cell has 58 O, 29 Si and 8 H, and one adsorbate on one side, which is 0.69 per nm².", "search": "The learned potential PET-MAD with D3 proposed poses from 80 starts and 24 further moves. DFT took a few steps in 10 trials, and went on to relax 4. The search was for the whole molecule, and didn't look for its reactions, whose products may lie much lower. Starts were put in contact, so a barrier may lie between the gas and a structure here.", "known_errors": "Against 14 measured energies of small molecules on hydroxylated silica, r²SCAN+rVV10 failed our check. It missed them by 0.51 eV on average (95% of their mean), mostly binding too strongly, and changes between like cases by 0.30 eV (326%). The other methods' errors in the energies were 83% in rev-vdW-DF2, 78% in RPBE-D3, 101% in HSE06-D3 and 93% in ωB97M-V. All but one of those cases set a powder against the best site of a small patch of glass, which has deep hollows and strained Si. They leave out additions across a Si–O bond, by a rule made after the first results. On quartz, the one crystal, r²SCAN+rVV10's error was 5%. In 76 adsorptions of molecules on silicon and, less often, its oxide and nitride, mostly weak ones, the mean differences from our values corrected to CCSD(T) were 8% (0.05 eV) for r²SCAN+rVV10, 10% for rev-vdW-DF2, 12% for ωB97M-V, 15% for RPBE-D3 and 17% for HSE06-D3. In 70 random cases, two searches that were at least as thorough as this one differed by over 0.05 eV in five (by up to 1.2 eV, or about 50%), and in a sixth only one of them found a minimum with the molecule whole. So a lower structure is missed in a few per cent or more. In 25 cases, 1.3 to 2 times the area moved the energy by 0.02 eV on average (1%), and 0.19 at most. In 27 cases on nine crystalline faces, a slab half as thick again moved it by 0.01 eV on average (1%) and 0.08 at most, but on rutile TiO₂(110) the thickness moved it by up to 0.3 eV (12%). ", "notes": ["This is one patch of 1.5 nm² of one glass, whose sites differ from each other and from other patches'. It has strained small rings, and hollows about 5 Å deep. Its two silanols are a vicinal pair, with no hydrogen bond. One top Si is strongly flattened, and may be unusually reactive.", "The energies here count from a higher, metastable form."], "in_r²SCAN+rVV10": {"geometry": {"about": "A bond here is a distance within 0.4 Å of the sum of two covalent radii, or 0.3 Å with H.", "binding": "Its S is bonded to 1 Si of the surface.", "bonds_to_the_surface": {"adsorbate S (which had bonds to 2 H) to surface Si (which had bonds to 4 O)": {"ang": [2.41], "bond_index_ICOBI": [0.47]}}, "height_of_its_lowest_S_over_the_outermost_O_ang": 0.84, "its_most_changed_bonds_free_and_adsorbed_ang": {"S–H": [[1.341, 1.345], [1.341, 1.344]]}, "angles_free_and_adsorbed_deg": {"at its bonded S": [[91.9], [94.0]]}, "largest_move_in_the_slab_but_for_H_ang": {"O": 0.29}, "shortest_distance_to_its_periodic_images_ang": 10.75}, "parts_of_the_energy_eV": {"straining_the_slab": 0.6, "straining_the_adsorbate": 0.0, "joining_the_two_in_those_shapes": -1.1}, "rVV10's_term_within_the_whole_eV": -0.13, "bader_charges_e": {"net_on_the_adsorbate's_atoms": 0.09, "at_its_closest_bonds_before_and_after": {"adsorbate S (which had bonds to 2 H)": [0.06, 0.01], "surface Si (which had bonds to 4 O)": [3.31, 3.28]}}, "dipole_of_the_free_adsorbate_debye": 1.01, "shift_of_the_vacuum_level_on_adsorption_eV": -0.65, "vibrations": {"about": "Harmonic and unscaled. The slab is fixed but for atoms bonded to the adsorbate (unless 6.5 or more times as heavy as their partner), so some modes are partly the slab's. The zero-point change is with all of it fixed. The adsorbed list has only modes with over 12% of their kinetic energy on the adsorbate, so it may lack the S–Si stretching against the surface, in which mostly the slab's lighter atom moves. Modes against the surface are rough, and those under 100 cm⁻¹ aren't listed.", "free_per_cm": [2717, 2702, 1202], "adsorbed_per_cm": [2694, 2677, 1195, 653, 618, 545, 493, 194, 164], "change_of_zero_point_energy_on_adsorption_eV": 0.1}, "other_relaxed_structures": [{"binding": "No atom of it is within bonding distance of the surface. It donates 1 hydrogen bond and accepts 1 hydrogen bond. Within the slab 1 Si–O bond formed.", "energy_from_the_same_zero_eV": -0.45}], "structure": {"about": "In Å, from the slab's nearest atom, with z along the outward normal.", "cell_ang": [[12.048, 0.0, 0.0], [-0.184, 12.041, 0.0], [0.0, 0.0, 27.0]], "adsorbate": ["S 0.90 -0.36 2.20", "H 2.21 -0.35 1.87", "H 0.92 0.90 2.67"], "nearest_atoms_of_the_slab": ["Si 0.00 0.00 0.00", "O -0.68 1.43 0.67", "O 1.00 -1.36 -0.38", "O -1.50 -0.84 0.13", "O 0.99 1.00 -0.92", "H 2.36 3.90 1.50", "Si 2.15 -1.83 -1.44", "O 3.18 -0.64 -1.87", "O 3.11 -3.02 -0.86", "Si -2.00 2.25 0.28"]}}, "orbital_levels_from_the_vacuum_eV": {"about": "A thin slab's edges differ from a thick crystal's, and may be those of either face. An empty level within 1.2 eV of the vacuum is left out.", "r²SCAN+rVV10": {"clean_slab_over_the_whole_zone": {"highest_filled": -8.0, "lowest_empty": -2.19}, "free_adsorbate": {"highest_filled": -6.54}, "with_the_adsorbate_on_the_mesh": {"highest_filled": -7.13, "lowest_empty": -1.69, "shares_of_those_on_the_adsorbate": [0.0, 0.35]}}, "HSE06": {"clean_slab_over_the_whole_zone": {"highest_filled": -8.93, "lowest_empty": -2.01}, "free_adsorbate": {"highest_filled": -7.17}, "with_the_adsorbate_on_the_mesh": {"highest_filled": -8.03, "lowest_empty": -1.6, "shares_of_those_on_the_adsorbate": [0.01, 0.35]}}}, "runs_below": "They are those on the slab with its adsorbate, and any that ran out of memory. The references' had like inputs, and are left out with their warnings. The first steps were stopped after six on purpose, which the DFT code can call a failure.", "run_times": ["search for poses with the learned potential PET-MAD-S 1.6.0 and D3 (98 atoms): 964 s on 16 vCPUs (AMD EPYC).", "r²SCAN+rVV10 first steps from several poses in the DFT code, 3 runs (98 atoms): 180 to 254 s each on 8 vCPUs (AMD EPYC).", "r²SCAN+rVV10 relaxation, 4 runs (98 atoms): 27 to 135 s each on 8 vCPUs (AMD EPYC, Intel Xeon).", "r²SCAN+rVV10 forces at displaced structures, for vibrations, in the DFT code (98 atoms): 662 s on 8 vCPUs (AMD EPYC).", "r²SCAN+rVV10 single point, 2 runs (98 atoms): 108 to 203 s each on 8 vCPUs (AMD EPYC).", "rev-vdW-DF2 and RPBE single points (98 atoms): 35 s on 8 vCPUs (AMD EPYC).", "HSE06 single point (98 atoms): 16 s on one H200.", "ωB97M-V single point (98 atoms): 23 s on one H200."]}